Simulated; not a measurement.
{"formula": "C12H12CdI2N2", "space_group": "C2/c", "property": "orbital make-up of the electronic states", "method": {"name": "r²SCAN+rVV10, with Löwdin's projections of the states", "program": "our DFT code", "known_error": "In our tests on 61 crystals, our DFT code and VASP agreed within 0.05 eV on a centre and 1 point on a share nine times in ten, but another choice of orbitals often changes a share by 10 to 60% of itself, and typically moves a centre by 0.1 eV, or by 0.3 for an early metal's d and 0.7 for a metal's p."}, "notes": ["Our DFT code projects the states on free atoms' orbitals, made orthogonal by Löwdin's method, and our own script averages over energy, so counts and shares are approximate.", "A shell's centre is the mean energy of the middle 80% of its filled states, over all its element's atoms, and its marks are the means around their 10% and 90% points. Its count includes its share of the bonds, so a formally empty shell has one too.", "In our tests against measurement (in arXiv:1505.05245 and arXiv:2007.11150), r²SCAN put the d states of Zn and Cd 1.6 to 3.2 eV too high.", "Energies are from the valence-band top, and states are counted down to −12 eV, or −17 for Cd 4d. A shell may have gaps between its marks, so its centre is a mean and needn't be a level. Weight in a distant band can pull a mark far out, and the centre too.", "The shares of the highest filled and the lowest empty state are means over any states that are degenerate with them. Those within 0.3 eV can differ, since a flatter band nearby can outweigh that state.", "The rest of the states lies in shells that aren't named, such as most elements' outer s, or in no orbital, as between the atoms. Most metals' empty p shells aren't projected on, so their neighbours' counts and shares take in part of that weight.", "These states are calculated without spin–orbit coupling, which would split I 5p.", "The remaining notes are on the crystal's structure and ground state.", "The gap in r²SCAN+rVV10 is typically 20 to 30% too narrow, by our tests."], "caution": "Some of these results are doubtful; see the notes after them.", "structure": {"cell": {"a": 16.94, "b": 4.404, "c": 19.218, "beta": 98.2}, "sites": [["N", "8f", 0.0887, -0.0111, 0.3496], ["H", "8f", 0.0496, 0.2517, 0.4657], ["H", "8f", 0.0536, 0.1353, 0.8777], ["H", "8f", 0.1255, 0.1602, 0.8294], ["H", "8f", 0.1288, 0.3794, 0.0395], ["H", "8f", 0.1941, 0.0984, 0.1005], ["H", "8f", 0.2263, 0.2298, 0.3267], ["Cd", "4e", 0, 0.1266, 0.25], ["C", "8f", 0.1056, 0.331, 0.4509], ["C", "8f", 0.1329, 0.2133, 0.3915], ["C", "8f", 0.1512, 0.4584, 0.9927], ["C", "8f", 0.2046, 0.3187, 0.3731], ["C", "8f", 0.2251, 0.3574, 0.9769], ["C", "8f", 0.2502, 0.0283, 0.0847], ["I", "8f", 0.094, 0.4376, 0.6867]], "relaxed_in": "r²SCAN+rVV10", "starting_structure": "a measured one from the Crystallography Open Database"}, "values": {"filled_shells": {"N 2p": {"electrons_per_atom": 4.1, "centre_eV": -6.76, "lower_mark_eV": -9.8, "upper_mark_eV": -2.3}, "H 1s": {"electrons_per_atom": 0.6, "centre_eV": -6.81, "lower_mark_eV": -10.3, "upper_mark_eV": -3.8}, "Cd 4d": {"electrons_per_atom": 10.0, "centre_eV": -8.16, "lower_mark_eV": -8.6, "upper_mark_eV": -7.6}, "C 2p": {"electrons_per_atom": 2.8, "centre_eV": -5.33, "lower_mark_eV": -10.1, "upper_mark_eV": -1.5}, "I 5p": {"electrons_per_atom": 5.6, "centre_eV": -1.7, "lower_mark_eV": -3.0, "upper_mark_eV": -1.1}}, "shares_within_0.3_eV_of_the_valence_band_top_percent": {"C 2p": 83, "N 2p": 10, "I 5p": 3, "H 1s": 1, "the rest": 3}, "shares_within_0.3_eV_of_the_conduction_band_bottom_percent": {"C 2p": 72, "I 5p": 4, "H 1s": 3, "N 2p": 1, "the rest": 20}, "shares_of_the_highest_filled_state_percent": {"C 2p": 88, "N 2p": 9, "the rest": 2}, "shares_of_the_lowest_empty_state_percent": {"C 2p": 68, "I 5p": 5, "H 1s": 3, "the rest": 23}}, "ground_state": {"method": "r²SCAN+rVV10", "program": "our DFT code", "energy_above_hull_meV_per_atom": 136, "magnetic_order": "none"}, "notes_on_the_results": {"notes": ["What a shell has below the lowest energy that is counted, as in the 2s bands of N, O and F, is left out, so its count can be short. That limit may run through a band here, so the marks and centres of H 1s and C 2p may depend on it."]}, "run_times": {"this_property": ["Our DFT code, r²SCAN+rVV10 single point with density of states (58 atoms, 108 k-points, 507-point k-mesh for the density of states): 2.7 min on 16 vCPUs (AMD EPYC)."]}}